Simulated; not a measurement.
{"formula": "Ca6Rh2Sn", "space_group": "Immm", "property": "plasma frequency and Fermi velocity", "method": {"name": "r²SCAN", "program": "The DFT code and BoltzTraP2 26.3.1", "known_error": "In our tests on 28 metals, its plasma frequencies missed the measured ones by 13% in the median and were mostly too high, most of all in the magnets Fe and FeSn, at 1.7 and 2.6 times the measured."}, "notes": ["BoltzTraP2 interpolated the bands from 512 irreducible k-points. The sums over the Fermi surface are at 300 K, without spin–orbit coupling. The plasma frequency is Drude's, unscreened. All electrons are taken to have one mean free path λ, which isn't calculated. Correlations that make electrons heavier are left out.", "These are the figures of the magnetic order that is given, and can change much with that order.", "The remaining notes are on the crystal's structure and ground state.", "r²SCAN can give a metal moments that are too large, or that the real one lacks, and can choose the wrong order."], "structure": {"cell": {"a": 9.616, "b": 9.734, "c": 10.724}, "sites": [["Ca", "8l", 0, 0.1866, 0.1694], ["Ca", "8m", 0.2959, 0, 0.2397], ["Ca", "8n", 0.3183, 0.2885, 0], ["Rh", "4e", 0.1479, 0, 0], ["Rh", "4i", 0, 0, 0.3797], ["Sn", "2b", 0, 0.5, 0.5], ["Sn", "2d", 0.5, 0, 0.5]], "relaxed_in": "r²SCAN", "starting_structure": "a calculated one from the Alexandria database"}, "values": {"plasma_frequency_eV": 1.92, "rms_fermi_velocity_1e5_m_per_s": 3.19, "resistivity_times_mean_free_path_1e-16_ohm_m2": 49.1, "lowest_plasma_frequency_eV": 1.23, "highest_plasma_frequency_eV": 2.59, "resistivity_times_mean_free_path_along_best_axis_1e-16_ohm_m2": 31.7, "resistivity_times_mean_free_path_along_worst_axis_1e-16_ohm_m2": 101, "spin_polarisation_of_current_percent": 15}, "ground_state": {"method": "r²SCAN", "program": "dft", "energy_above_hull_meV_per_atom": 31, "magnetic_order": "ferromagnetic"}, "notes_on_the_results": {"notes": ["The plasma frequency is 2.59 eV along a, 1.70 along c and 1.23 along b, with a root mean square of 1.92.", "The resistivity times λ is 31.7 × 10⁻¹⁶ Ω m² along a, 50.8 along c and 101 along b, with a harmonic mean of 49.1.", "The mean plasma frequency is 1.46 eV for the majority spin and 1.26 eV for the minority spin, which add in squares. In these sums the two spins have 0.09 and 0.30 states per eV and atom, with root-mean-square velocities of 4.99 and 2.38 × 10⁵ m/s. With one relaxation time, the current's spin polarisation is 15%, in favour of the majority spin."]}, "run_times": {"this_property": ["r²SCAN single point with band energies, 7 runs (18 atoms, 192 k-points, spin-polarised): from 74 s (bands at 77 k-points) to 4.7 min (bands at 320 k-points) on 16 vCPUs (Intel Xeon), summing to 21 min.", "BoltzTraP2, band interpolation and Boltzmann transport, 4 runs (18 atoms): from 2 s (14 bands, 77 irreducible k-points) to 5 s (13 bands, 512 irreducible k-points) on 4 vCPUs (AMD EPYC), summing to 12 s.", "Together these used 5.7 vCPU-hours."]}}